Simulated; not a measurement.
{"what": "the Hf 4f and O 1s XPS lines at a defect", "defect": "a vacancy of O", "place": "1.7 Å into the monoclinic HfO₂ from interface 2, monoclinic HfO₂(001) over amorphous SiO₂", "stack": "monoclinic HfO₂(001) on amorphous SiO₂", "series": ["XPS lines: the O vacancy in a stack of monoclinic HfO₂(001) on amorphous SiO₂, by its depth at interface 2, monoclinic HfO₂(001) over amorphous SiO₂"], "model": "The clean cell has 267 atoms and is 11.5 × 11.6 Å in the plane. It repeats 13 Å of monoclinic HfO₂ and 14 Å of amorphous SiO₂, with no vacuum. The periodic stack has 13 Å of monoclinic HfO₂(001), at its own lattice, and 14 Å of amorphous SiO₂, with two abrupt interfaces and no hydrogen. The glass was melted and quenched between the crystal's faces, with springs to keep the crystal whole, on the learned potential NEP89, and then annealed on the learned potential PET-MAD, while a restraint kept the layers from polarising along the normal. This one was chosen from 8 that r²SCAN relaxed, by their energies, gaps, built-in fields and odd coordinations. r²SCAN aged it by keeping whichever of 377 local disturbances lowered it, and relaxed its atoms and its period. It is one model of many possible local structures.", "method": "XPS binding energies by ΔSCF in VASP 6.6.1, with plane waves to 420 eV and PAW potentials, in the screened hybrid HSE06, the meta-GGA r²SCAN and the GGA PBEsol, each self-consistent. A binding energy is the total energy with one core electron taken from one atom, less the ground state's, with the atoms held. The valence electrons relax about the hole. The hole is spherical and has no spin, and the other core electrons are frozen, so there are no multiplets, spin–orbit splittings, satellites or widths. The structures were relaxed beforehand in our DFT code's HSE06. The runs have the one k-point (¼, ¼, ¼). The electron leaves the cell, and the hole's periodic images are removed by this study's own solution of Komsa and Pasquarello's model, with the layers' calculated optical permittivities. That leaves a lone hole at its nearest interface, with the thick layer on each side going on for ever, and with any layer of under 8.5 Å between them as it is. No layer has free carriers. The defect has the lowest form that a search found near its site, from starts that were built by rule or proposed by learned potentials. It's named as it was built, and its bonds show what it became. Only a few of the added and near atoms have a hole. Most near ones were picked for a bond to an added atom or for the largest change of their potential in our DFT code, so they aren't typical. Each charge has the spin that a search for lower electronic states found in our DFT code, and keeps it with the hole. Of the charges that stayed at the defect, those given are up to three that HSE06 has lowest as the Fermi level crosses the gap of monoclinic HfO₂, with the one at its top, and the neutral one of a bare O vacancy. None under −4 was tried, and those over +4 only for some impurities and added protons. The defect's own images are removed by that model too, with static permittivities, and its cell is lined up with the clean stack at the far atoms. The PAW files are Hf_sv_GW, O and Si_GW. VASP's warning from BRMIX comes once, as a charged cell's run starts from neutral atoms' densities, and is harmless there. Where mixing didn't settle, a run went on by direct minimisation, and any error from FEXCP is that first try's.", "known_errors": "Against measurements, this study's HSE06 values (r²SCAN's at metals) were off on average by 0.32 eV (28.4%) in 55 shifts of atoms at interfaces or defects (with the right sign in 50 of the 51 of 0.3 eV or more), 0.33 eV (12.1%) in 16 shifts between layers (with the right sign in 16 of the 16 of 0.3 eV or more) and 0.42 eV (42% of a typical shift of 1 eV) in 38 lines counted from another element's or from a metal's Fermi level. Our marks are 25% with nine right signs in ten for each of the first two groups, and 0.5 eV for the third. By those, the first misses. Without GeO₂'s values, whose miss led us to change Ge's PAW file, the first group was 0.29 eV (26.6%) off, and the first misses. 49 more measured values have no calculated one. A measured peak's assignment to a bonding is itself often inferred, and some were measured on another shell, as Ga's and Ge's 3d. Of the shifts in the first two groups, O's 12 were 0.50 eV (32.1%) off. As a test of the frozen core, HSE06's shifts between gas molecules were set against all-electron ΔSCF in PySCF: Hf 4f was, on average over 3 shifts, 0.29 eV (21%) too large; O 1s was, on average over 15 shifts, 0.02 eV (1%) off. In r²SCAN, a cell of twice the area moved six shifts in three clean stacks by up to 0.04 eV (4% of a shift of 1 eV), and a 4 × 4 mesh of k-points by up to 0.01. A shift between two layers includes this model's interface dipole. Its error can only be judged from the band offsets, which have the functional's own error too. In our DFT code's HSE06 its barrier for holes from monoclinic HfO₂ into amorphous SiO₂, as a mean over its interfaces, is 0.44 eV (43%) under the median of 2 laboratories' measurements. Over this study's defects the size checks average 0.02, 0.03 and 0.07 eV at charges 0, ±1 and ±2 (about 9, 3 and 6% of the initial-state changes), though far-reaching forms have none. At ±3 and ±4, where few have one, the correction for the defect's images averages 0.4 eV (25%). No higher charge has one, so those are the least sure. ", "notes": ["With the defect in charge +2, O203 lies 1.7 Å from its own site in the clean stack.", "A hole and its periodic images can pull an empty level under the filled ones, and the lowest state then has electrons in that level, which sudden photoemission need not put there. Where that happened or was likely, or the run didn't settle, the value is instead that of the state which direct minimisation reaches from the ground state's orbitals, with no empty bands, of which VASP warns. That is so in PBEsol for Hf8 in charge −2."], "conventions": "A shift is positive where the binding energy is higher, and counts from a layer's mean line in the clean stack: Hf 4f and O 1s from that of the monoclinic HfO₂. A mean line is that of the layer's regular inner atoms, with their mean initial state and the mean screening of up to three of them. A shift's initial-state part is that of the core's Kohn–Sham level in the ground state, and its final-state part is the rest, which comes from how the hole is screened. Each binding energy is calculated as a difference from the same line in a gas, and put on an absolute scale by the measured O 1s at 539.9 eV in H₂O (as given in Huang, J. Chem. Theory Comput., 20, 7990, 2024). A shift uses no measured value. The valence edge of monoclinic HfO₂ is its bulk's, at the layer's middle in the clean stack, in each functional's own bands, and a crystal's includes spin–orbit coupling. Its distance from this cell's last filled level is our DFT code's, with r²SCAN's for PBEsol. A measurement from the Fermi level is higher by that level's height over the edge. An IAO charge is an atom's charge in our DFT code's intrinsic atomic orbitals, in HSE06, without the hole. Atoms keep their numbers in the clean stack. A depth counts from the plane that divides two layers, which an interface's own atoms can lie on either side of. Interface 1 is monoclinic HfO₂(001) under amorphous SiO₂. Interface 2 is monoclinic HfO₂(001) over amorphous SiO₂. Added atoms follow the last. A change is an atom's binding energy with the defect, less its own in the clean stack. Places in Å count from the defect's centre, with z across the layers. A size check is what a cell of twice the area, relaxed again, would add to a line's initial-state part, going by the potential at that atom in our DFT code's HSE06. The values don't include it.", "mean_lines_of_the_clean_stack": [{"line": "Hf 4f", "layer": "monoclinic HfO₂", "inner_atoms": 30, "of_which_a_hole_counts_in_the_mean": 3, "shift_eV": "the zero", "Hf 4f binding energy from the valence edge of monoclinic HfO₂, less that of gaseous HfF₄ from the vacuum, eV": {"HSE06": -11.63, "r²SCAN": -10.85, "PBEsol": -10.58}, "standard_deviation_of_their_initial_state_shifts_in_PBEsol_eV": 0.09, "slope_of_the_layer's_initial_state_shifts_along_z_in_PBEsol_eV_per_nm": 0.04, "part of the line that is screening by the other layers, in the continuum model, eV": 0.05}, {"line": "O 1s", "layer": "monoclinic HfO₂", "inner_atoms": 50, "of_which_a_hole_counts_in_the_mean": 3, "shift_eV": "the zero", "O 1s binding energy from the valence edge of monoclinic HfO₂, eV": {"HSE06": 527.41, "r²SCAN": 528.12, "PBEsol": 528.53}, "standard_deviation_of_their_initial_state_shifts_in_PBEsol_eV": 0.21, "slope_of_the_layer's_initial_state_shifts_along_z_in_PBEsol_eV_per_nm": 0.04, "part of the line that is screening by the other layers, in the continuum model, eV": 0.05}, {"line": "O 1s", "layer": "amorphous SiO₂", "inner_atoms": 38, "of_which_a_hole_counts_in_the_mean": 3, "shift_eV": {"HSE06": 1.82, "r²SCAN": 1.88, "PBEsol": 1.8}, "O 1s binding energy from the valence edge of monoclinic HfO₂, eV": {"HSE06": 529.23, "r²SCAN": 530.0, "PBEsol": 530.33}, "standard_deviation_of_their_initial_state_shifts_in_PBEsol_eV": 0.17, "slope_of_the_layer's_initial_state_shifts_along_z_in_PBEsol_eV_per_nm": 0.07, "part of the line that is screening by the other layers, in the continuum model, eV": -0.1}], "the_same_atoms_in_the_clean_stack": [{"atom": "Hf8", "place": "1.4 Å into the monoclinic HfO₂ from interface 2", "bonds_angstrom": {"O143": 2.033, "O126": 2.072, "O113": 2.13, "O234": 2.19, "O95": 2.209, "O102": 2.287, "O212": 2.314}, "iao_charge": 1.6, "Hf 4f shift, eV": {"HSE06": 0.25, "r²SCAN": 0.24, "PBEsol": 0.24}, "parts_of_PBEsol's_shift_eV": {"initial_state": 0.15, "final_state": 0.09}}, {"atom": "O203", "place": "0.9 Å into the amorphous SiO₂ from interface 2", "bonds_angstrom": {"Si188": 1.57, "Hf4": 1.947}, "bond_angles_degrees": [154], "iao_charge": -0.83, "O 1s shift, eV": {"HSE06": -0.11, "r²SCAN": -0.06, "PBEsol": -0.06}, "parts_of_PBEsol's_shift_eV": {"initial_state": -0.95, "final_state": 0.89}}, {"atom": "O212", "place": "0.5 Å into the monoclinic HfO₂ from interface 2", "bonds_angstrom": {"Si187": 1.667, "Hf5": 2.121, "Hf8": 2.314}, "bond_angles_degrees": [102, 123, 133], "iao_charge": -0.87, "O 1s shift, eV": {"HSE06": 1.02, "r²SCAN": 1.03, "PBEsol": 0.93}, "parts_of_PBEsol's_shift_eV": {"initial_state": 0.36, "final_state": 0.57}}, {"atom": "O95", "place": "3.2 Å into the monoclinic HfO₂ from interface 2", "bonds_angstrom": {"Hf19": 2.017, "Hf14": 2.046, "Hf8": 2.209}, "bond_angles_degrees": [107, 111, 141], "iao_charge": -0.76, "O 1s shift, eV": {"HSE06": -0.2, "r²SCAN": -0.19, "PBEsol": -0.19}, "parts_of_PBEsol's_shift_eV": {"initial_state": -0.23, "final_state": 0.04}}], "with_the_defect": [{"charge": "+2", "net_spin_moment_mu_B": 0, "Fermi levels at which our DFT code's HSE06 has it lowest of the charges that stayed at the defect, in eV over the valence edge of monoclinic HfO₂ where that layer comes nearest, in a gap of 5.68 eV": [0.0, 4.12], "place": "1.8 Å into the monoclinic HfO₂ from interface 2", "new_bonds_angstrom": {"Hf8–O134": 2.52, "Hf8–O203": 2.44, "O139–Si180": 1.93}, "atoms_with_a_hole": [{"atom": "Hf8", "which": "2.3 Å from the defect's centre", "place": "1.1 Å into the monoclinic HfO₂ from interface 2", "bonds_angstrom": {"O143": 2.023, "O113": 2.12, "O234": 2.135, "O95": 2.242, "O212": 2.355, "O102": 2.364, "O203": 2.437, "O134": 2.519}, "iao_charge": 1.67, "Hf 4f shift, eV": {"HSE06": 1.59, "r²SCAN": 1.52, "PBEsol": 1.44}, "parts_of_PBEsol's_shift_eV": {"initial_state": 1.4, "final_state": 0.04}, "change_eV": {"HSE06": 1.34, "r²SCAN": 1.28, "PBEsol": 1.2}, "parts_of_PBEsol's_change_eV": {"initial_state": 1.25, "final_state": -0.05}}, {"atom": "O203", "which": "1.5 Å from the defect's centre", "place": "0.3 Å into the monoclinic HfO₂ from interface 2", "bonds_angstrom": {"Si188": 1.65, "Hf4": 2.107, "Hf8": 2.437}, "bond_angles_degrees": [104, 119, 130], "iao_charge": -0.88, "O 1s shift, eV": {"HSE06": 1.71, "r²SCAN": 1.71, "PBEsol": 1.57}, "parts_of_PBEsol's_shift_eV": {"initial_state": 0.93, "final_state": 0.64}, "change_eV": {"HSE06": 1.83, "r²SCAN": 1.77, "PBEsol": 1.63}, "parts_of_PBEsol's_change_eV": {"initial_state": 1.88, "final_state": -0.25}}, {"atom": "O212", "which": "3.1 Å from the defect's centre", "place": "0.4 Å into the monoclinic HfO₂ from interface 2", "bonds_angstrom": {"Si187": 1.663, "Hf5": 2.156, "Hf8": 2.355}, "bond_angles_degrees": [104, 122, 133], "iao_charge": -0.88, "O 1s shift, eV": {"HSE06": 1.54, "r²SCAN": 1.54, "PBEsol": 1.4}, "parts_of_PBEsol's_shift_eV": {"initial_state": 0.85, "final_state": 0.55}, "change_eV": {"HSE06": 0.52, "r²SCAN": 0.51, "PBEsol": 0.47}, "parts_of_PBEsol's_change_eV": {"initial_state": 0.49, "final_state": -0.02}}, {"atom": "O95", "which": "2.2 Å from the defect's centre", "place": "2.9 Å into the monoclinic HfO₂ from interface 2", "bonds_angstrom": {"Hf14": 2.033, "Hf19": 2.167, "Hf8": 2.242}, "bond_angles_degrees": [108, 121, 130], "iao_charge": -0.81, "O 1s shift, eV": {"HSE06": 0.59, "r²SCAN": 0.58, "PBEsol": 0.51}, "parts_of_PBEsol's_shift_eV": {"initial_state": 0.59, "final_state": -0.08}, "change_eV": {"HSE06": 0.79, "r²SCAN": 0.77, "PBEsol": 0.7}, "parts_of_PBEsol's_change_eV": {"initial_state": 0.82, "final_state": -0.12}}], "near_atoms_angstrom": {"O203": [-0.05, 0.12, -1.46], "O95": [0.02, -1.85, 1.16], "Hf4": [-0.23, 2.08, -0.7], "O101": [-1.59, 1.24, 0.92], "Hf8": [1.31, -1.75, -0.67], "Hf14": [-1.01, -0.38, 2.11], "O87": [0.73, 0.48, 2.63], "O131": [1.7, 2.16, -1.01], "O112": [-2.64, -1.13, 0.84], "O102": [2.77, -0.86, 0.96], "Si188": [-0.12, -0.11, -3.09], "O212": [-0.74, -2.7, -1.35], "O137": [-2.25, 1.75, -1.59], "O143": [2.86, -0.78, -1.54], "Hf10": [-3.4, 0.64, -0.16], "O134": [0.93, -1.32, -3.13], "O251": [-3.03, -0.88, -1.62]}, "PBEsol's initial-state changes of the near atoms' lines, with no hole, eV": {"O203 1s": 1.88, "O95 1s": 0.82, "Hf4 4f": 0.78, "O101 1s": 1.19, "Hf8 4f": 1.25, "Hf14 4f": 0.61, "O87 1s": 0.48, "O131 1s": 0.55, "O112 1s": 0.6, "O102 1s": 0.35, "Si188 2p": 1.33, "O212 1s": 0.49, "O137 1s": 0.89, "O143 1s": 0.74, "Hf10 4f": 0.75, "O134 1s": 1.04, "O251 1s": 0.69}}, {"charge": "0", "net_spin_moment_mu_B": 0, "Fermi levels at which our DFT code's HSE06 has it lowest of the charges that stayed at the defect, in eV over the valence edge of monoclinic HfO₂ where that layer comes nearest, in a gap of 5.68 eV": [4.14, 5.55], "place": "1.8 Å into the monoclinic HfO₂ from interface 2", "atoms_with_a_hole": [{"atom": "Hf8", "which": "2.1 Å from the defect's centre", "place": "1.4 Å into the monoclinic HfO₂ from interface 2", "bonds_angstrom": {"O143": 2.022, "O113": 2.136, "O95": 2.176, "O234": 2.204, "O102": 2.279, "O212": 2.317, "Hf4": 3.732}, "iao_charge": 1.35, "Hf 4f shift, eV": {"HSE06": -0.38, "r²SCAN": -0.38, "PBEsol": -0.26}, "parts_of_PBEsol's_shift_eV": {"initial_state": 0.14, "final_state": -0.4}, "change_eV": {"HSE06": -0.63, "r²SCAN": -0.62, "PBEsol": -0.49}, "parts_of_PBEsol's_change_eV": {"initial_state": -0.01, "final_state": -0.48}, "size_check_eV": 0.0}, {"atom": "O203", "which": "2.8 Å from the defect's centre", "place": "0.7 Å into the amorphous SiO₂ from interface 2", "bonds_angstrom": {"Si188": 1.573, "Hf4": 1.94}, "bond_angles_degrees": [162], "iao_charge": -0.82, "O 1s shift, eV": {"HSE06": -0.2, "r²SCAN": -0.13, "PBEsol": -0.11}, "parts_of_PBEsol's_shift_eV": {"initial_state": -0.82, "final_state": 0.71}, "change_eV": {"HSE06": -0.09, "r²SCAN": -0.07, "PBEsol": -0.05}, "parts_of_PBEsol's_change_eV": {"initial_state": 0.13, "final_state": -0.18}, "size_check_eV": 0.0}, {"atom": "O212", "which": "3.0 Å from the defect's centre", "place": "0.5 Å into the monoclinic HfO₂ from interface 2", "bonds_angstrom": {"Si187": 1.67, "Hf5": 2.125, "Hf8": 2.317}, "bond_angles_degrees": [101, 124, 132], "iao_charge": -0.87, "O 1s shift, eV": {"HSE06": 0.96, "r²SCAN": 0.98, "PBEsol": 0.89}, "parts_of_PBEsol's_shift_eV": {"initial_state": 0.39, "final_state": 0.5}, "change_eV": {"HSE06": -0.06, "r²SCAN": -0.05, "PBEsol": -0.04}, "parts_of_PBEsol's_change_eV": {"initial_state": 0.03, "final_state": -0.07}, "size_check_eV": 0.0}, {"atom": "O95", "which": "2.5 Å from the defect's centre", "place": "3.2 Å into the monoclinic HfO₂ from interface 2", "bonds_angstrom": {"Hf14": 2.02, "Hf19": 2.039, "Hf8": 2.176}, "bond_angles_degrees": [109, 111, 139], "iao_charge": -0.74, "O 1s shift, eV": {"HSE06": -0.12, "r²SCAN": -0.1, "PBEsol": -0.09}, "parts_of_PBEsol's_shift_eV": {"initial_state": -0.06, "final_state": -0.03}, "change_eV": {"HSE06": 0.09, "r²SCAN": 0.09, "PBEsol": 0.1}, "parts_of_PBEsol's_change_eV": {"initial_state": 0.17, "final_state": -0.07}, "size_check_eV": 0.0}], "near_atoms_angstrom": {"Hf4": [-0.13, 1.79, -0.68], "Hf8": [1.12, -1.71, -0.37], "Hf14": [-0.96, -0.3, 1.93], "O95": [-0.04, -2.02, 1.44], "O101": [-1.82, 1.38, 0.98], "O203": [-0.17, 1.14, -2.5], "O131": [1.78, 2.02, -0.84], "O87": [0.71, 0.5, 2.71], "O212": [-0.82, -2.63, -1.25], "O143": [2.54, -0.76, -1.46], "O112": [-2.7, -1.13, 0.79], "O102": [2.7, -0.9, 1.05], "O137": [-2.49, 1.8, -1.58], "Hf10": [-3.48, 0.66, -0.18], "O120": [-0.31, 3.47, 0.85], "O251": [-3.09, -0.85, -1.71], "O134": [0.54, -1.07, -3.48]}, "PBEsol's initial-state changes of the near atoms' lines, with no hole, eV": {"Hf4 4f": 0.07, "Hf8 4f": -0.01, "Hf14 4f": -0.24, "O95 1s": 0.17, "O101 1s": 0.3, "O203 1s": 0.13, "O131 1s": 0.02, "O87 1s": 0.09, "O212 1s": 0.03, "O143 1s": 0.05, "O112 1s": 0.01, "O102 1s": 0.02, "O137 1s": -0.02, "Hf10 4f": 0.04, "O120 1s": -0.01, "O251 1s": 0.02, "O134 1s": -0.03}}, {"charge": "−2", "net_spin_moment_mu_B": 0, "Fermi levels at which our DFT code's HSE06 has it lowest of the charges that stayed at the defect, in eV over the valence edge of monoclinic HfO₂ where that layer comes nearest, in a gap of 5.68 eV": [5.57, 5.68], "place": "1.8 Å into the monoclinic HfO₂ from interface 2", "new_bonds_angstrom": {"Hf5–O95": 2.15}, "broken_bonds_angstrom": {"Hf5–O239": 3.44, "Hf8–O212": 3.3}, "atoms_with_a_hole": [{"atom": "Hf8", "which": "2.1 Å from the defect's centre", "place": "1.5 Å into the monoclinic HfO₂ from interface 2", "bonds_angstrom": {"O143": 2.018, "O113": 2.104, "O102": 2.169, "O234": 2.257, "O95": 2.436, "Hf4": 3.732}, "iao_charge": 1.13, "Hf 4f shift, eV": {"HSE06": -1.73, "r²SCAN": -1.65, "PBEsol": -1.36}, "parts_of_PBEsol's_shift_eV": {"initial_state": -0.61, "final_state": -0.75}, "change_eV": {"HSE06": -1.97, "r²SCAN": -1.89, "PBEsol": -1.59}, "parts_of_PBEsol's_change_eV": {"initial_state": -0.76, "final_state": -0.83}, "size_check_eV": 0.0}, {"atom": "O203", "which": "2.6 Å from the defect's centre", "place": "0.7 Å into the amorphous SiO₂ from interface 2", "bonds_angstrom": {"Si188": 1.571, "Hf4": 1.947}, "bond_angles_degrees": [165], "iao_charge": -0.83, "O 1s shift, eV": {"HSE06": -0.73, "r²SCAN": -0.65, "PBEsol": -0.6}, "parts_of_PBEsol's_shift_eV": {"initial_state": -1.29, "final_state": 0.69}, "change_eV": {"HSE06": -0.62, "r²SCAN": -0.59, "PBEsol": -0.54}, "parts_of_PBEsol's_change_eV": {"initial_state": -0.34, "final_state": -0.2}, "size_check_eV": -0.01}, {"atom": "O212", "which": "3.6 Å from the defect's centre", "place": "0.1 Å into the amorphous SiO₂ from interface 2", "bonds_angstrom": {"Si187": 1.613, "Hf5": 1.981}, "bond_angles_degrees": [124], "iao_charge": -0.87, "O 1s shift, eV": {"HSE06": -0.44, "r²SCAN": -0.38, "PBEsol": -0.39}, "parts_of_PBEsol's_shift_eV": {"initial_state": -1.0, "final_state": 0.61}, "change_eV": {"HSE06": -1.46, "r²SCAN": -1.41, "PBEsol": -1.32}, "parts_of_PBEsol's_change_eV": {"initial_state": -1.36, "final_state": 0.04}, "size_check_eV": 0.01}, {"atom": "O95", "which": "2.7 Å from the defect's centre", "place": "2.5 Å into the monoclinic HfO₂ from interface 2", "bonds_angstrom": {"Hf19": 2.092, "Hf5": 2.151, "Hf14": 2.195, "Hf8": 2.436}, "iao_charge": -0.74, "O 1s shift, eV": {"HSE06": -0.63, "r²SCAN": -0.58, "PBEsol": -0.45}, "parts_of_PBEsol's_shift_eV": {"initial_state": -0.18, "final_state": -0.27}, "change_eV": {"HSE06": -0.43, "r²SCAN": -0.39, "PBEsol": -0.26}, "parts_of_PBEsol's_change_eV": {"initial_state": 0.05, "final_state": -0.31}, "size_check_eV": -0.03}], "near_atoms_angstrom": {"Hf4": [-0.15, 1.81, -0.65], "Hf14": [-0.79, -0.53, 1.8], "Hf8": [1.31, -1.6, -0.22], "O101": [-1.66, 1.32, 0.97], "O203": [-0.11, 1.0, -2.42], "O95": [-0.73, -2.47, 0.78], "O131": [1.76, 2.08, -0.82], "O87": [0.66, 0.6, 2.73], "O112": [-2.76, -0.99, 0.89], "O143": [2.64, -0.71, -1.45], "O102": [2.9, -0.83, 1.05], "O137": [-2.46, 1.8, -1.56], "Hf10": [-3.47, 0.69, -0.12], "O251": [-3.1, -0.8, -1.59], "O212": [-1.29, -2.76, -1.89], "O120": [-0.28, 3.51, 0.84], "Hf5": [-2.54, -2.63, -0.36]}, "PBEsol's initial-state changes of the near atoms' lines, with no hole, eV": {"Hf4 4f": -0.37, "Hf14 4f": -0.53, "Hf8 4f": -0.76, "O101 1s": -0.12, "O203 1s": -0.34, "O95 1s": 0.05, "O131 1s": -0.47, "O87 1s": -0.34, "O112 1s": -0.62, "O143 1s": -0.41, "O102 1s": -0.18, "O137 1s": -0.46, "Hf10 4f": -0.51, "O251 1s": -0.65, "O212 1s": -1.36, "O120 1s": -0.4, "Hf5 4f": -1.0}}], "agreement_of_the_functionals_on_the_changes": {"margin": 0.1, "all methods": {"on_each_atom's_sign": {"agree": 9, "disagree": 0, "too_close_to_tell": 3}, "on_each_pair's_order": {"agree": 64, "disagree": 0, "too_close_to_tell": 2}}, "r²SCAN against HSE06": {"on_each_atom's_sign": {"agree": 9, "disagree": 0, "too_close_to_tell": 3}, "on_each_pair's_order": {"agree": 64, "disagree": 0, "too_close_to_tell": 2}, "mean_difference": 0.0075, "mean_absolute_difference_as_percent_of_the_mean_size": 4.0, "mean_absolute_difference_in_changes_between_atoms_as_percent_of_their_mean_size": 3.8}, "PBEsol against HSE06": {"on_each_atom's_sign": {"agree": 9, "disagree": 0, "too_close_to_tell": 3}, "on_each_pair's_order": {"agree": 64, "disagree": 0, "too_close_to_tell": 2}, "mean_difference": 0.0417, "mean_absolute_difference_as_percent_of_the_mean_size": 14.9, "mean_absolute_difference_in_changes_between_atoms_as_percent_of_their_mean_size": 14.2}}, "median minutes for one hole on 32 CPUs, with each functional starting from the last one's orbitals": {"PBEsol": 7.2, "r²SCAN": 8.2, "HSE06": 40.9}, "run_times": ["single points of the ground state in VASP, in PBEsol, then r²SCAN, then HSE06, 4 runs (266 to 267 atoms): 4,653 to 5,755 s each on 32 vCPUs (AMD EPYC, Intel Xeon).", "single points with a core hole in VASP, in PBEsol, then r²SCAN, then HSE06, 25 runs (266 to 267 atoms): 2,431 to 5,364 s each on 32 vCPUs (AMD EPYC, Intel Xeon).", "single points with a core hole and no empty bands in VASP, from PBEsol's ground state, in PBEsol (266 atoms): 920 s on 32 vCPUs (AMD EPYC)."]}